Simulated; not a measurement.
{"formula": "CrHfSe4", "space_group": "P2/m", "property": "magnetic moments under pressure", "method": {"name": "r²SCAN+rVV10, from cells of slightly less and more volume with the shape and atoms relaxed, at 0 K", "program": "dft", "known_error": "In our tests of r²SCAN on three strongly magnetic metals, the net moment's fall with pressure was within 12% of the measured one in two of them, but three times too small in YFe₂, and in 29 crystals whose d ln m/d ln V was 1 or more, another meta-GGA found no magnetic order in half, and typically differed by a factor of two in the rest."}, "notes": ["Its molecules, chains or layers are only weakly bound to one another, so the modulus, and any slope per GPa, is rough.", "The values leave out spin–orbit coupling.", "The remaining notes are on the crystal's structure and ground state.", "Without a U, r²SCAN+rVV10 can turn an insulating sulfide or selenide with moments into a metal, as r²SCAN did GaV₄S₈ in our tests, though most such metals had no gap in HSE06 either.", "r²SCAN+rVV10 can give a metal moments that are too large, or that the real one lacks, and can choose the wrong order."], "values": {"log_moment_slope_with_log_volume": 0.28, "hydrostatic_bulk_modulus_GPa": 37.0}, "structure": {"cell": {"a": 6.199, "b": 3.66, "c": 5.985, "beta": 90.05}, "sites": [["Cr", "1a", 0, 0, 0], ["Hf", "1e", 0.5, 0.5, 0], ["Se", "2m", 0.3242, 0, 0.2618], ["Se", "2n", 0.1493, 0.5, 0.7528]], "relaxed_in": "r²SCAN+rVV10", "starting_structure": "a calculated one from the Alexandria database"}, "ground_state": {"method": "r²SCAN+rVV10", "program": "dft", "energy_above_hull_meV_per_atom": 60, "magnetic_order": "ferromagnetic"}, "notes_on_the_results": {"notes": ["With 2% less and more volume (steps of 0.02 in ln V), and the shape and atoms relaxed, in the same magnetic order, the pressure changes by +0.81 and −0.67 GPa, which is a bulk modulus of 37.0 GPa. Each 1% of volume changes a by 0.17%, b by 0.17% and c by 0.67%, and the angles too.", "The integral of the spin density's size, which is 0.62 μB per atom, changes by −0.57% when squeezed and by +0.55% when stretched, so d ln m/d ln V is 0.28. The net moment changes by −0.009 and +0.007 μB per formula unit."]}, "run_times": {"this_property": ["r²SCAN+rVV10 relaxation in a fixed cell, 9 runs (6 atoms, 640 k-points, spin-polarised): from 17 s (2 steps) to 90 s (4 steps) on 16 vCPUs, summing to 5.5 min."]}}